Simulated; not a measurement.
{"formula": "CdHfGeO5", "space_group": "C2/c", "property": "band gap", "method": {"name": "HSE06, without phonons or spin–orbit coupling, but for the values that name the coupling", "program": "dft", "known_error": "In our tests on crystals other than halides to which it gave 4 to 6 eV, HSE06 missed 14 measured band gaps by 0.4 eV on average, nearly always too narrow, and 28 edges of absorption by as much, either way."}, "notes": ["HSE06's band edges were sought on its k-mesh, at points where the ground state's bands lie at or near their edges, and where its own levels pointed to a narrower gap. So a place that symmetry doesn't fix is usually taken from those bands, and is only rough.", "The change that spin–orbit coupling makes to the gap is from HSE06 made self-consistent with it.", "Coordinates of k are in the reciprocal axes of the conventional cell."], "caution": "The crystal's structure or ground state is in some doubt; see the notes after the results.", "structure": {"cell": {"a": 6.844, "b": 8.957, "c": 7.52, "beta": 113.85}, "sites": [["Cd", "4e", 0, 0.3303, 0.25], ["Hf", "4a", 0, 0, 0], ["Ge", "4e", 0, 0.6763, 0.25], ["O", "4e", 0, 0.0878, 0.25], ["O", "8f", 0.1122, 0.2099, 0.6267], ["O", "8f", 0.1775, 0.4487, 0.9161]], "relaxed_in": "r²SCAN", "starting_structure": "a calculated one from the Alexandria database"}, "values": {"band_gap_eV": 4.2, "gap_type": "indirect, but nearly direct", "valence_top_at": "near k = (0.5, 0.02, −0.48)", "conduction_bottom_at": "Γ", "least_direct_gap_eV": 4.23, "least_direct_gap_at": "Γ", "band_gap_with_spin_orbit_eV": 4.2, "least_direct_gap_with_spin_orbit_eV": 4.22}, "ground_state": {"method": "r²SCAN", "program": "dft", "energy_above_hull_meV_per_atom": 42, "band_gap_eV": 3.14, "band_gap_with_spin_orbit_eV": 3.14, "magnetic_order": "none"}, "notes_on_the_results": {"notes": ["The remaining notes are on the crystal's structure and ground state.", "The crystal's relaxation moved far from the starting structure."]}, "run_times": {"this_property": ["HSE06 single point with band energies, 2 runs (16 atoms): 27 s (30 k-points, bands at 5 k-points) and 29 s (3×3×3 k-mesh, bands at 1 k-point) on 16 vCPUs (Intel Xeon).", "HSE06+SOC single point with band energies (16 atoms, 3×3×3 k-mesh, bands at 1 k-point): 89 s on 32 vCPUs (Intel Xeon).", "Together these used 62 vCPU-minutes."]}}